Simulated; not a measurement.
{"material": "amorphous Hf₀.₉Zr₀.₁O₁.₇₁N₀.₁₉ on Si", "family": "amorphous insulators on silicon, germanium and other cubic channels", "design": {"channel": "Si", "host": "Hf", "guest": "Zr", "share": 0.1, "nitrogen": 0.1}, "what": "one periodic stack of amorphous Hf₀.₉Zr₀.₁O₁.₇₁N₀.₁₉ and Si(001), with two interfaces", "formula": "Hf35Zr4N10O79Si88", "method": "A stack is periodic, with two abrupt interfaces on Si(001), and has no native oxide, interlayer, hydrogen or fixed charge. The insulator has just enough extra anions to take the electrons of the faces' cut bonds. The insulator was melted and quenched between the faces by the learned potential PET-MAD, with every mass set to 25 u, under restraints that keep the channel whole, its back bonds free of anions, the anions apart and the film unpolarised. Then r²SCAN relaxed it for up to about eight steps at one k-point, with the channel's inner planes held, and lined up the two sides by the potentials at their atoms. The insulator's edges are medians over 6 cells of the glass alone, which PET-MAD quenched and r²SCAN relaxed. They are from PBE0 with 1/ε∞ of exact exchange, in one snapshot of PET-MAD's zero-point and 300 K vibrations. The channel's edges are HSE06's at r²SCAN's lattice, with the valence edge raised as spin–orbit coupling raises r²SCAN's. The code is our DFT code, but for the channel's lattice and spin–orbit shift and the glass's ε∞, which are VASP's.", "check_against_measurements": {"summary": "This method failed its check, against internal photoemission from one group on 12 channels and photoemission from seven groups on silicon. Between channels, a change in the insulator's conduction edge over the channel's valence edge was 0.68 eV off (root mean square), where 0.5 was allowed and predicting no change gives 0.70. A change of insulator was 0.69 eV off for electrons, against 0.64, and 0.87 for holes, against 0.92. Without silica, both were about twice as far off as predicting no change. Against internal photoemission, the conduction edges of insulators other than silica lay 0.5 eV too low on silicon, on average, and 0.5 eV too high on germanium. Barriers for holes were 0.7 eV too high on average, and Al₂O₃'s and HfO₂'s on silicon 0.9 to 2.3 eV too high. Nine of the alloy channels weren't compared, SiGe among them. The channel's gap, which the barrier for electrons subtracts, is unchecked, as are the density, the permittivity and the bonds.", "properties": {}}, "caveats": ["The potential feels no long-range field, and it sets where the ions near the interface end up, and so the interface's dipole. Melting eight pairs again in r²SCAN moved their mean barriers by up to 0.7 eV, and the standard errors leave that out.", "A stack has a gap if r²SCAN gives it over 0.3 eV at its one k-point. The others are averaged in, and the mean is unsound if they are the majority.", "By our own rule, a cell is partly crystallised if its cations' strongest Bragg peak is over half a perfect crystal's. Glassy ones have 0.15 to 0.4 of it, and some lie between.", "The hybrid's gaps of these glasses can miss those of real films by about 2 eV either way. Silica's is 9.9 eV against a measured 8.9 (Afanas'ev and Stesmans, 2000)."], "against_photoemission": "This very pair wasn't compared. In the check's HfO₂ on Si, the insulator's conduction edge over the channel's valence edge is 0.65 eV below the median of 3 series of measurements (whose values span 0.1 eV), and the barrier for holes is 1.12 eV above the median of 6 series of measurements (whose values span 0.6 eV). In the check's Hf₀.₉Si₀.₁O₂ on Si, the insulator's conduction edge over the channel's valence edge is 0.25 eV below one group's measured value, and the barrier for holes is 0.63 eV above one group's measured value. Nitrogen moves the valence edge, and this design may miss by another amount.", "this_stack": {"electron_barrier_ev": 1.266, "hole_barrier_ev": 2.756, "r2scan_gap_at_one_k_point_ev": 1.151}, "mean_of_all_stacks": {"electron_barrier_ev": 1.39, "hole_barrier_ev": 2.634, "percent_with_a_gap": 90.0}, "partly_crystallised": false, "strongest_bragg_peak_of_the_cations": 0.45, "mean_atom_of_the_channel_faces": {"bonds_to_insulator_anions": 2.0, "bonds_to_insulator_cations": 0.0, "bonds_along_the_face": 0.0, "share_with_under_four_bonds": 0.0}, "largest_force_left_ev_angstrom": 0.065, "quench_ps": 13.8, "structure_from_learned_potential": {"lattice_angstrom": [[10.88, 0.0, 0.0], [0.0, 10.88, 0.0], [0.0, 0.0, 29.814]], "sites_fractional": [["Si", 0.9704, 0.975, 0.4521], ["Si", 0.2627, 0.2778, 0.4562], ["Si", 0.0292, 0.5123, 0.4636], ["Si", 0.2396, 0.7186, 0.4627], ["Si", 0.5134, 0.0182, 0.4646], ["Si", 0.7221, 0.2205, 0.455], ["Si", 0.4777, 0.4709, 0.4551], ["Si", 0.7622, 0.7727, 0.4626], ["Si", 0.1227, 0.3794, 0.4099], ["Si", 0.3703, 0.1221, 0.416], ["Si", 0.1269, 0.8641, 0.4151], ["Si", 0.3734, 0.6196, 0.4117], ["Si", 0.6189, 0.3649, 0.41], ["Si", 0.8667, 0.1194, 0.4084], ["Si", 0.617, 0.8739, 0.4154], ["Si", 0.8721, 0.6185, 0.4197], ["Si", 0.9971, 0.2487, 0.3658], ["Si", 0.2471, 0.9962, 0.3683], ["Si", 0.997, 0.7436, 0.3683], ["Si", 0.2491, 0.5003, 0.3641], ["Si", 0.493, 0.243, 0.3653], ["Si", 0.7418, 0.9937, 0.3648], ["Si", 0.498, 0.7484, 0.3671], ["Si", 0.7494, 0.4982, 0.3684], ["Si", 0.125, 0.125, 0.3193], ["Si", 0.375, 0.375, 0.3193], ["Si", 0.125, 0.625, 0.3193], ["Si", 0.375, 0.875, 0.3193], ["Si", 0.625, 0.125, 0.3193], ["Si", 0.875, 0.375, 0.3193], ["Si", 0.625, 0.625, 0.3193], ["Si", 0.875, 0.875, 0.3193], ["Si", 0.0, 0.0, 0.2737], ["Si", 0.25, 0.25, 0.2737], ["Si", 0.0, 0.5, 0.2737], ["Si", 0.25, 0.75, 0.2737], ["Si", 0.5, 0.0, 0.2737], ["Si", 0.75, 0.25, 0.2737], ["Si", 0.5, 0.5, 0.2737], ["Si", 0.75, 0.75, 0.2737], ["Si", 0.125, 0.375, 0.2281], ["Si", 0.375, 0.125, 0.2281], ["Si", 0.125, 0.875, 0.2281], ["Si", 0.375, 0.625, 0.2281], ["Si", 0.625, 0.375, 0.2281], ["Si", 0.875, 0.125, 0.2281], ["Si", 0.625, 0.875, 0.2281], ["Si", 0.875, 0.625, 0.2281], ["Si", 0.0, 0.25, 0.1825], ["Si", 0.25, 0.0, 0.1825], ["Si", 0.0, 0.75, 0.1825], ["Si", 0.25, 0.5, 0.1825], ["Si", 0.5, 0.25, 0.1825], ["Si", 0.75, 0.0, 0.1825], ["Si", 0.5, 0.75, 0.1825], ["Si", 0.75, 0.5, 0.1825], ["Si", 0.125, 0.125, 0.1368], ["Si", 0.375, 0.375, 0.1368], ["Si", 0.125, 0.625, 0.1368], ["Si", 0.375, 0.875, 0.1368], ["Si", 0.625, 0.125, 0.1368], ["Si", 0.875, 0.375, 0.1368], ["Si", 0.625, 0.625, 0.1368], ["Si", 0.875, 0.875, 0.1368], ["Si", 0.0023, 0.9996, 0.0887], ["Si", 0.2501, 0.2523, 0.0922], ["Si", 0.9976, 0.5029, 0.0942], ["Si", 0.251, 0.7522, 0.0898], ["Si", 0.507, 0.9967, 0.0914], ["Si", 0.7598, 0.2419, 0.0921], ["Si", 0.5018, 0.5009, 0.0911], ["Si", 0.7534, 0.7503, 0.0887], ["Si", 0.1252, 0.3857, 0.05], ["Si", 0.3846, 0.1322, 0.0498], ["Si", 0.1307, 0.8811, 0.0421], ["Si", 0.3827, 0.6291, 0.0443], ["Si", 0.6408, 0.377, 0.0513], ["Si", 0.886, 0.1279, 0.0406], ["Si", 0.6354, 0.8799, 0.0413], ["Si", 0.8911, 0.6297, 0.0452], ["Si", 0.9944, 0.2855, 0.9997], ["Si", 0.2813, 0.9983, 0.002], ["Si", 0.0336, 0.7308, 0.9961], ["Si", 0.2247, 0.5308, 0.0049], ["Si", 0.5325, 0.2408, 0.0068], ["Si", 0.7362, 0.0312, 0.9938], ["Si", 0.482, 0.7798, 0.9985], ["Si", 0.7826, 0.4798, 0.0056], ["O", 0.1626, 0.7375, 0.6935], ["O", 0.3956, 0.1452, 0.8027], ["O", 0.628, 0.1361, 0.9894], ["O", 0.1924, 0.9363, 0.5514], ["O", 0.1043, 0.4608, 0.8838], ["O", 0.4665, 0.7499, 0.8315], ["Hf", 0.9974, 0.3022, 0.8881], ["O", 0.0704, 0.2659, 0.9513], ["O", 0.1088, 0.7122, 0.7828], ["Hf", 0.0076, 0.763, 0.725], ["Hf", 0.6054, 0.3452, 0.6407], ["O", 0.6743, 0.8281, 0.7808], ["Hf", 0.7365, 0.7043, 0.8277], ["O", 0.0199, 0.0483, 0.4949], ["O", 0.6361, 0.649, 0.7038], ["O", 0.0083, 0.4422, 0.5123], ["Hf", 0.3678, 0.8669, 0.5578], ["O", 0.6554, 0.134, 0.8269], ["O", 0.2354, 0.5014, 0.5871], ["O", 0.6984, 0.5281, 0.9649], ["Hf", 0.4987, 0.198, 0.8607], ["O", 0.1275, 0.4191, 0.7921], ["O", 0.515, 0.747, 0.9461], ["Hf", 0.2609, 0.7775, 0.8217], ["O", 0.1034, 0.0467, 0.6174], ["O", 0.5287, 0.7552, 0.5795], ["N", 0.1276, 0.7205, 0.8742], ["O", 0.3545, 0.8521, 0.7619], ["O", 0.3285, 0.8876, 0.879], ["Hf", 0.5465, 0.0374, 0.6596], ["O", 0.9461, 0.7826, 0.9564], ["O", 0.9576, 0.2001, 0.6955], ["O", 0.3695, 0.3762, 0.4728], ["O", 0.5055, 0.3984, 0.7014], ["O", 0.6527, 0.1922, 0.6948], ["Hf", 0.3568, 0.5012, 0.7147], ["O", 0.4681, 0.2064, 0.6381], ["O", 0.6815, 0.3464, 0.7682], ["O", 0.5426, 0.0326, 0.8927], ["O", 0.6366, 0.588, 0.7865], ["O", 0.9954, 0.2288, 0.5631], ["Hf", 0.509, 0.8461, 0.8899], ["O", 0.7261, 0.2793, 0.598], ["Hf", 0.5502, 0.6676, 0.6439], ["Hf", 0.2909, 0.1384, 0.6353], ["O", 0.8949, 0.6363, 0.6917], ["O", 0.7744, 0.0007, 0.9424], ["O", 0.6259, 0.5958, 0.8707], ["Hf", 0.7359, 0.8571, 0.576], ["O", 0.7815, 0.289, 0.4978], ["Hf", 0.3234, 0.8437, 0.6717], ["N", 0.3755, 0.6408, 0.6674], ["Hf", 0.8484, 0.338, 0.5553], ["O", 0.8671, 0.8775, 0.4714], ["Hf", 0.4685, 0.549, 0.8291], ["Hf", 0.2962, 0.0323, 0.7583], ["O", 0.8778, 0.6454, 0.7785], ["Hf", 0.9816, 0.8241, 0.8935], ["O", 0.3163, 0.33, 0.7453], ["Hf", 0.7574, 0.2983, 0.8304], ["O", 0.4756, 0.3101, 0.9615], ["O", 0.0243, 0.6736, 0.6135], ["Hf", 0.2473, 0.2875, 0.8114], ["N", 0.6214, 0.3333, 0.8786], ["Hf", 0.063, 0.862, 0.6021], ["N", 0.3118, 0.2311, 0.8817], ["Zr", 0.0324, 0.579, 0.8261], ["O", 0.545, 0.5229, 0.5002], ["Hf", 0.195, 0.6063, 0.6379], ["Hf", 0.7711, 0.5437, 0.7344], ["Hf", 0.0071, 0.0631, 0.7997], ["Zr", 0.5341, 0.7571, 0.7519], ["Hf", 0.5811, 0.474, 0.919], ["O", 0.7931, 0.5188, 0.5634], ["N", 0.2362, 0.9964, 0.6949], ["O", 0.4632, 0.9695, 0.5135], ["N", 0.2668, 0.0814, 0.9546], ["O", 0.0943, 0.1856, 0.8514], ["O", 0.8981, 0.4145, 0.8456], ["O", 0.9869, 0.4299, 0.6058], ["O", 0.8827, 0.3798, 0.9837], ["N", 0.3946, 0.9713, 0.6224], ["O", 0.9089, 0.8889, 0.5695], ["O", 0.3144, 0.7535, 0.508], ["Hf", 0.2215, 0.0396, 0.8868], ["O", 0.1831, 0.9637, 0.8166], ["O", 0.4431, 0.3648, 0.8138], ["O", 0.6899, 0.846, 0.872], ["O", 0.758, 0.4247, 0.6762], ["O", 0.7094, 0.7496, 0.5155], ["O", 0.4532, 0.0941, 0.723], ["O", 0.5126, 0.857, 0.6894], ["O", 0.7433, 0.7084, 0.6138], ["O", 0.2645, 0.4457, 0.9612], ["O", 0.282, 0.5904, 0.8371], ["O", 0.0734, 0.975, 0.9098], ["Zr", 0.5015, 0.2599, 0.7486], ["O", 0.2429, 0.7794, 0.6111], ["Hf", 0.2941, 0.2626, 0.9464], ["O", 0.9187, 0.4107, 0.7389], ["Hf", 0.7453, 0.0283, 0.8766], ["N", 0.1462, 0.1666, 0.7657], ["O", 0.4085, 0.6038, 0.7647], ["O", 0.6747, 0.98, 0.6179], ["O", 0.8482, 0.1943, 0.881], ["O", 0.9882, 0.8841, 0.6651], ["Hf", 0.0599, 0.048, 0.6862], ["Hf", 0.1211, 0.1063, 0.5434], ["Hf", 0.1288, 0.3772, 0.5615], ["O", 0.9004, 0.9552, 0.8464], ["O", 0.3785, 0.8864, 0.9918], ["O", 0.6245, 0.1175, 0.4751], ["O", 0.1789, 0.2293, 0.6753], ["O", 0.4124, 0.5256, 0.899], ["N", 0.1467, 0.6384, 0.9739], ["N", 0.5666, 0.5094, 0.6098], ["Hf", 0.6263, 0.5934, 0.5514], ["O", 0.179, 0.483, 0.6915], ["O", 0.1872, 0.2476, 0.5025], ["Zr", 0.0975, 0.3303, 0.725], ["O", 0.9955, 0.9466, 0.7467], ["Hf", 0.8777, 0.5677, 0.6264], ["Hf", 0.8078, 0.2645, 0.7224], ["Hf", 0.2251, 0.5785, 0.9069], ["O", 0.2386, 0.229, 0.5815], ["O", 0.8695, 0.1834, 0.7833], ["O", 0.1314, 0.6187, 0.4765], ["O", 0.8933, 0.6752, 0.8623]]}, "structure_after_r2scan": {"lattice_angstrom": [[10.88, 0.0, 0.0], [0.0, 10.88, 0.0], [0.0, 0.0, 29.814]], "sites_fractional": [["Si", 0.9692, 0.9763, 0.4496], ["Si", 0.2609, 0.2784, 0.4546], ["Si", 0.0271, 0.5141, 0.461], ["Si", 0.2364, 0.72, 0.46], ["Si", 0.5117, 0.0189, 0.4622], ["Si", 0.72, 0.2206, 0.4527], ["Si", 0.4755, 0.4711, 0.4527], ["Si", 0.7603, 0.7752, 0.46], ["Si", 0.1207, 0.3795, 0.4089], ["Si", 0.3681, 0.1223, 0.4151], ["Si", 0.1258, 0.8656, 0.4139], ["Si", 0.3722, 0.6207, 0.4106], ["Si", 0.6174, 0.3654, 0.4087], ["Si", 0.8654, 0.1206, 0.407], ["Si", 0.6148, 0.8747, 0.4139], ["Si", 0.8688, 0.6184, 0.419], ["Si", 0.9967, 0.2486, 0.3649], ["Si", 0.2467, 0.996, 0.3672], ["Si", 0.996, 0.7433, 0.3677], ["Si", 0.2485, 0.4997, 0.3634], ["Si", 0.4919, 0.2423, 0.3645], ["Si", 0.7412, 0.9937, 0.3639], ["Si", 0.4973, 0.7481, 0.366], ["Si", 0.7485, 0.4977, 0.3674], ["Si", 0.125, 0.125, 0.3193], ["Si", 0.375, 0.375, 0.3193], ["Si", 0.125, 0.625, 0.3193], ["Si", 0.375, 0.875, 0.3193], ["Si", 0.625, 0.125, 0.3193], ["Si", 0.875, 0.375, 0.3193], ["Si", 0.625, 0.625, 0.3193], ["Si", 0.875, 0.875, 0.3193], ["Si", 0.0, 0.0, 0.2737], ["Si", 0.25, 0.25, 0.2737], ["Si", 0.0, 0.5, 0.2737], ["Si", 0.25, 0.75, 0.2737], ["Si", 0.5, 0.0, 0.2737], ["Si", 0.75, 0.25, 0.2737], ["Si", 0.5, 0.5, 0.2737], ["Si", 0.75, 0.75, 0.2737], ["Si", 0.125, 0.375, 0.2281], ["Si", 0.375, 0.125, 0.2281], ["Si", 0.125, 0.875, 0.2281], ["Si", 0.375, 0.625, 0.2281], ["Si", 0.625, 0.375, 0.2281], ["Si", 0.875, 0.125, 0.2281], ["Si", 0.625, 0.875, 0.2281], ["Si", 0.875, 0.625, 0.2281], ["Si", 0.0, 0.25, 0.1825], ["Si", 0.25, 0.0, 0.1825], ["Si", 0.0, 0.75, 0.1825], ["Si", 0.25, 0.5, 0.1825], ["Si", 0.5, 0.25, 0.1825], ["Si", 0.75, 0.0, 0.1825], ["Si", 0.5, 0.75, 0.1825], ["Si", 0.75, 0.5, 0.1825], ["Si", 0.125, 0.125, 0.1368], ["Si", 0.375, 0.375, 0.1368], ["Si", 0.125, 0.625, 0.1368], ["Si", 0.375, 0.875, 0.1368], ["Si", 0.625, 0.125, 0.1368], ["Si", 0.875, 0.375, 0.1368], ["Si", 0.625, 0.625, 0.1368], ["Si", 0.875, 0.875, 0.1368], ["Si", 0.0017, 1.0, 0.0883], ["Si", 0.2503, 0.2521, 0.0916], ["Si", 0.9966, 0.5031, 0.0936], ["Si", 0.2507, 0.7524, 0.0895], ["Si", 0.5064, 0.9979, 0.0907], ["Si", 0.758, 0.2433, 0.0912], ["Si", 0.5013, 0.5015, 0.0905], ["Si", 0.7524, 0.7508, 0.0882], ["Si", 0.1245, 0.385, 0.0489], ["Si", 0.3833, 0.1323, 0.0478], ["Si", 0.1295, 0.8804, 0.0412], ["Si", 0.381, 0.6288, 0.0429], ["Si", 0.6374, 0.3769, 0.0493], ["Si", 0.8839, 0.1278, 0.0392], ["Si", 0.6332, 0.8804, 0.0399], ["Si", 0.8878, 0.6284, 0.044], ["Si", 0.9922, 0.2867, 0.9987], ["Si", 0.2796, 0.997, 0.0002], ["Si", 0.0311, 0.7306, 0.9955], ["Si", 0.2225, 0.5309, 0.0034], ["Si", 0.5308, 0.241, 0.0038], ["Si", 0.7331, 0.032, 0.9924], ["Si", 0.4794, 0.7806, 0.9969], ["Si", 0.7803, 0.4789, 0.0035], ["O", 0.1504, 0.7405, 0.6909], ["O", 0.3883, 0.1509, 0.7998], ["O", 0.6262, 0.1376, 0.9851], ["O", 0.1864, 0.9391, 0.5488], ["O", 0.1044, 0.4591, 0.8803], ["O", 0.4599, 0.7541, 0.8291], ["Hf", 0.9897, 0.3061, 0.8876], ["O", 0.0675, 0.267, 0.9498], ["O", 0.1028, 0.7146, 0.7805], ["Hf", 0.998, 0.7669, 0.7236], ["Hf", 0.5976, 0.3485, 0.6378], ["O", 0.6672, 0.8319, 0.7775], ["Hf", 0.7292, 0.7096, 0.8254], ["O", 0.0172, 0.0525, 0.4919], ["O", 0.6283, 0.6539, 0.7008], ["O", 0.0058, 0.4443, 0.5097], ["Hf", 0.3606, 0.8697, 0.5551], ["O", 0.6473, 0.1392, 0.8257], ["O", 0.2273, 0.5056, 0.5845], ["O", 0.6993, 0.5267, 0.9616], ["Hf", 0.4903, 0.2035, 0.8588], ["O", 0.1189, 0.4241, 0.7887], ["O", 0.5154, 0.7457, 0.9445], ["Hf", 0.2541, 0.781, 0.8199], ["O", 0.0953, 0.0485, 0.6154], ["O", 0.52, 0.7572, 0.5768], ["N", 0.1185, 0.7211, 0.872], ["O", 0.3458, 0.8556, 0.7589], ["O", 0.3202, 0.8873, 0.8773], ["Hf", 0.5395, 0.0409, 0.6573], ["O", 0.9439, 0.7824, 0.9555], ["O", 0.9471, 0.2024, 0.6936], ["O", 0.3678, 0.3766, 0.4706], ["O", 0.4927, 0.4012, 0.698], ["O", 0.6443, 0.1952, 0.6916], ["Hf", 0.3459, 0.5054, 0.7127], ["O", 0.4616, 0.2094, 0.6338], ["O", 0.6716, 0.3476, 0.7661], ["O", 0.5342, 0.0348, 0.8906], ["O", 0.6302, 0.5923, 0.784], ["O", 0.9872, 0.2316, 0.5606], ["Hf", 0.5012, 0.8486, 0.8889], ["O", 0.716, 0.2822, 0.5945], ["Hf", 0.541, 0.6716, 0.6412], ["Hf", 0.284, 0.1414, 0.6345], ["O", 0.8854, 0.6415, 0.6883], ["O", 0.7706, 0.9989, 0.9406], ["O", 0.6203, 0.6001, 0.8684], ["Hf", 0.729, 0.8624, 0.5728], ["O", 0.7787, 0.2915, 0.4951], ["Hf", 0.314, 0.8471, 0.6702], ["N", 0.3662, 0.6433, 0.6647], ["Hf", 0.841, 0.3409, 0.5531], ["O", 0.8667, 0.8782, 0.4688], ["Hf", 0.4624, 0.5526, 0.8273], ["Hf", 0.2861, 0.0372, 0.7567], ["O", 0.8707, 0.6531, 0.7747], ["Hf", 0.9724, 0.8249, 0.8929], ["O", 0.3056, 0.3356, 0.7434], ["Hf", 0.7511, 0.3024, 0.8287], ["O", 0.473, 0.309, 0.958], ["O", 0.0142, 0.6768, 0.6104], ["Hf", 0.2361, 0.2927, 0.8102], ["N", 0.6122, 0.3418, 0.8746], ["Hf", 0.0536, 0.8645, 0.6005], ["N", 0.3034, 0.2318, 0.8802], ["Zr", 0.0282, 0.5833, 0.8246], ["O", 0.5435, 0.5244, 0.4976], ["Hf", 0.1842, 0.6093, 0.6353], ["Hf", 0.7641, 0.5496, 0.7317], ["Hf", 0.9978, 0.0663, 0.7988], ["Zr", 0.5255, 0.7607, 0.75], ["Hf", 0.5752, 0.4791, 0.9172], ["O", 0.7873, 0.5222, 0.5599], ["N", 0.2263, 0.0001, 0.6929], ["O", 0.4603, 0.9696, 0.511], ["N", 0.2602, 0.0807, 0.9528], ["O", 0.0845, 0.1903, 0.8498], ["O", 0.8925, 0.4176, 0.844], ["O", 0.9785, 0.4338, 0.6033], ["O", 0.8814, 0.3803, 0.9809], ["N", 0.385, 0.9743, 0.6208], ["O", 0.9016, 0.8953, 0.5669], ["O", 0.3098, 0.7553, 0.5056], ["Hf", 0.2149, 0.0401, 0.8859], ["O", 0.1755, 0.9672, 0.8143], ["O", 0.4316, 0.369, 0.8119], ["O", 0.6796, 0.8501, 0.8688], ["O", 0.7488, 0.4279, 0.6736], ["O", 0.7042, 0.7539, 0.5125], ["O", 0.4392, 0.1032, 0.7188], ["O", 0.5046, 0.8618, 0.6871], ["O", 0.7361, 0.7123, 0.6094], ["O", 0.2633, 0.4472, 0.9592], ["O", 0.2751, 0.5951, 0.8349], ["O", 0.0643, 0.9765, 0.9064], ["Zr", 0.4903, 0.2656, 0.7463], ["O", 0.2334, 0.7827, 0.6092], ["Hf", 0.2888, 0.2633, 0.9453], ["O", 0.9087, 0.4145, 0.7362], ["Hf", 0.7368, 0.0316, 0.8753], ["N", 0.1377, 0.1709, 0.7638], ["O", 0.4033, 0.6061, 0.7623], ["O", 0.6657, 0.9827, 0.6152], ["O", 0.8409, 0.1977, 0.879], ["O", 0.9771, 0.8883, 0.6629], ["Hf", 0.0501, 0.0517, 0.6839], ["Hf", 0.1139, 0.1089, 0.542], ["Hf", 0.1219, 0.3793, 0.5599], ["O", 0.8902, 0.9579, 0.8441], ["O", 0.3759, 0.8862, 0.9865], ["O", 0.6233, 0.1174, 0.4731], ["O", 0.1676, 0.2324, 0.6732], ["O", 0.4066, 0.5316, 0.8966], ["N", 0.1426, 0.6375, 0.9724], ["N", 0.5613, 0.5142, 0.6074], ["Hf", 0.6205, 0.5983, 0.5487], ["O", 0.1694, 0.4859, 0.6883], ["O", 0.1868, 0.2462, 0.5011], ["Zr", 0.0882, 0.333, 0.7229], ["O", 0.9895, 0.9508, 0.7449], ["Hf", 0.8671, 0.5711, 0.6236], ["Hf", 0.798, 0.268, 0.7204], ["Hf", 0.2201, 0.5801, 0.9056], ["O", 0.229, 0.2317, 0.5808], ["O", 0.8613, 0.1861, 0.781], ["O", 0.128, 0.6211, 0.4737], ["O", 0.8866, 0.6803, 0.8588]]}, "definitions": "The barrier for holes is the channel's valence edge less the insulator's, and that for electrons is the insulator's conduction edge less the channel's. By our own rule, the glass's valence edge passes over one filled level for every 20 anions, which in oxides usually puts it 0.2 to 0.7 eV under the highest, and with nitrogen can put it further. Its conduction edge passes over up to as many empty levels that are spread over fewer than ten atoms.", "run_times": ["r²SCAN and HSE06 on the channel's crystal in our DFT code (8 atoms): 26 s on 16 vCPUs (Intel Xeon).", "melt, quench and vibrations of the glass with PET-MAD, 6 runs (99 atoms): 2,649 to 2,935 s each on 4 vCPUs (AMD EPYC).", "r²SCAN relaxation of the glass in our DFT code, 6 runs (99 atoms): 264 to 1,214 s each on 16 vCPUs (AMD EPYC, Intel Xeon).", "levels of the glass in our DFT code, once with HSE06 and twice with dielectric-dependent PBE0, 6 runs (99 atoms): 706 to 851 s each on 16 vCPUs (AMD EPYC, Intel Xeon).", "melt and quench of the insulator on the channel with PET-MAD, 10 runs (216 atoms): 578 to 5,066 s each on 16 vCPUs (AMD EPYC, Intel Xeon).", "r²SCAN relaxation of the stack in our DFT code, 10 runs (216 atoms): 151 to 537 s each on 16 vCPUs (AMD EPYC, Intel Xeon)."]}